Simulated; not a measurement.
{"formula": "BaCa2WN4", "space_group": "Pmn2_1", "property": "dielectric response", "method": {"name": "r²SCAN perturbation theory, at 0 K", "program": "dft", "known_error": "In our tests against measurements, in r²SCAN, electronic permittivities under 5, in transition metals' compounds, were typically 10% off (4 crystals), and static ones under 20 were 4% off (85, mostly measured at room temperature)."}, "notes": ["The indices and the reflectance, at normal incidence, hold well below the gap and above the vibrations, and the polarisability is by Clausius and Mossotti's relation. A single permittivity is a mean over directions, and the single index and the reflectance follow from the mean electronic permittivity. The principal indices are listed lowest first, and the birefringence is their spread.", "Tensors have x along a and y in the plane of a and b, and a Born tensor is that of the atom at its site's listed position, with a row for each direction of the field. An element's sites are numbered in the structure's order.", "The listed frequencies are harmonic, at Γ and transverse, with each degenerate set given once. Stability away from Γ wasn't calculated.", "The static permittivity is for a cell that keeps its shape, so it leaves out any part from a piezoelectric strain.", "The values leave out spin–orbit coupling.", "The remaining notes are on the crystal's structure and ground state.", "The gap in r²SCAN is typically 20 to 30% too narrow, by our tests."], "caution": "Some of these results are doubtful; see the notes after them.", "values": {"static_permittivity": 10.9, "electronic_permittivity": 4.83, "ionic_permittivity": 6.08, "refractive_index": 2.2, "principal_refractive_indices": [2.175, 2.198, 2.22], "birefringence": 0.045, "reflectance_below_the_gap": 0.14, "electronic_polarisability_Å3_per_formula_unit": 19.7, "static_permittivity_tensor": [[10.8, 0, 0], [0, 10.0, 0], [0, 0, 11.9]], "electronic_permittivity_tensor": [[4.93, 0, 0], [0, 4.73, 0], [0, 0, 4.83]], "born_charges_e": [{"site": "Ba", "mean": 2.66, "tensor": [[3.0, 0, 0], [0, 2.34, -0.13], [0, -0.39, 2.64]]}, {"site": "Ca", "mean": 2.36, "tensor": [[2.21, -0.29, -0.11], [0.1, 2.48, 0.11], [0.36, -0.04, 2.39]]}, {"site": "W", "mean": 3.05, "tensor": [[3.47, 0, 0], [0, 2.69, -0.27], [0, -0.17, 3.0]]}, {"site": "N1", "mean": -2.46, "tensor": [[-1.6, 0, 0], [0, -3.87, -0.27], [0, -0.46, -1.92]]}, {"site": "N2", "mean": -2.55, "tensor": [[-1.65, 0, 0], [0, -1.68, -0.15], [0, -0.13, -4.3]]}, {"site": "N3", "mean": -2.71, "tensor": [[-3.82, 1.03, -0.88], [0.83, -2.21, 0.38], [-0.98, 0.43, -2.1]]}], "infrared_active_frequencies_cm-1": [76, 89, 102, 108, 116, 124, 128, 184, 191, 196, 202, 216, 233, 247, 250, 268, 276, 281, 288, 372, 377, 377, 398, 424, 425, 435, 447, 477, 684, 689, 700, 718, 740, 893, 897], "permittivity_that_each_adds": [0.0, 0.05, 0.06, 0.32, 0.27, 0.57, 0.36, 0.38, 0.49, 0.29, 0.21, 0.37, 0.0, 0.26, 0.12, 0.0, 0.02, 0.02, 0.02, 0.14, 0.04, 0.09, 0.14, 0.08, 0.04, 0.03, 0.26, 0.13, 0.01, 0.55, 0.42, 0.32, 0.0, 0.0, 0.0], "other_optical_frequencies_cm-1": [59, 106, 141, 181, 229, 276, 338, 431, 483, 744], "highest_polar_longitudinal_frequency_cm-1": 898}, "structure": {"cell": {"a": 7.958, "b": 6.322, "c": 5.859}, "sites": [["Ba", "2a", 0, 0.1558, 0], ["Ca", "4b", 0.2452, 0.3281, 0.4891], ["W", "2a", 0, 0.8058, 0.4744], ["N", "2a", 0, 0.102, 0.5149], ["N", "2a", 0, 0.766, 0.1588], ["N", "4b", 0.195, 0.6808, 0.5943]], "relaxed_in": "r²SCAN", "starting_structure": "a calculated one from the Alexandria database"}, "ground_state": {"method": "r²SCAN", "program": "dft", "energy_above_hull_meV_per_atom": 44, "magnetic_order": "none"}, "notes_on_the_results": {"notes": ["The k-mesh may be coarse for the vibrations. It wasn't refined further, since a small error in their forces would change the static permittivity by under 4%.", "Of the 6.08 that the ions add to the mean permittivity, 0.57 comes from the vibration at 124 cm⁻¹ (kinetic energy 41% W, 41% Ba and 12% N), 0.55 from that at 689 cm⁻¹ (91% N) and 0.49 from that at 191 cm⁻¹ (62% Ca, 19% W and 19% N). The lowest vibration that adds 0.1 or more is at 108 cm⁻¹ (57% W, 28% Ba and 11% N), and adds 0.32. The polar vibrations' mean frequency, weighted by what each adds and taken over inverse squares, is 187 cm⁻¹.", "The lowest optical vibration's kinetic energy is 64% Ba, 20% W and 14% N, and the highest one's 99% N.", "The remaining notes are on the crystal's structure and ground state.", "The crystal lies 44 meV per atom above another structure of this formula, one from the Materials Project in space group Pbca."]}, "run_times": {"this_property": ["r²SCAN DFPT Γ-point phonons, permittivity and Born charges with their ground state (16 atoms, 36 k-points, further k-points of its own for the field's response): 69 s on 16 vCPUs (Intel Xeon)."]}}